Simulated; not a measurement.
{"formula": "Cs2CuNbSe4", "space_group": "Fddd", "property": "an insulator's quasiparticle gap, with spin–orbit coupling", "method": {"name": "G₀W₀ with spin–orbit coupling, starting from the crystal as relaxed in r²SCAN+rVV10", "program": "dft", "run_in": "G₀W₀ with spin–orbit coupling", "as_run": ["G₀W₀ from r²SCAN, by the DFT code, on the structure that r²SCAN+rVV10 relaxed in the DFT code, with the screening's full dependence on frequency and without phonons. Each band edge is then moved as spin–orbit coupling moves it in r²SCAN."], "by_quantity": ["band gap, least direct gap: G₀W₀ from r²SCAN, plus r²SCAN's shift by spin–orbit coupling"], "in_general": "One step of many-body perturbation theory corrects the band edges, usually r²SCAN's. With elements beyond Ni, each then moves as spin–orbit coupling moves it in r²SCAN. Excitons and phonons are left out. On 23 heavy-atom crystals it missed measured gaps by 0.2 eV on average and 0.9 at worst, mostly too wide. Beyond those, CsF's was 0.8 too narrow. Those tests extrapolated the basis, where this calculation takes the DFT code's correction for it, and their errors needn't hold where compact d or f levels form a band edge. The DFT code calculates the quasiparticle levels, and r²SCAN's with and without the coupling. Our own scripts extrapolate the first in k-points, apply the DFT code's correction for the incomplete basis, interpolate them onto the crystal's denser bands, and add the coupling's effect.", "caveats": ["No parameter was fitted to measurement, but r²SCAN is G₀W₀'s usual start here because it came nearest to measured gaps in tests, which may have included this crystal."]}, "notes": ["G₀W₀ from r²SCAN, by the DFT code, on the structure that r²SCAN+rVV10 relaxed in the DFT code, with the screening's full dependence on frequency and without phonons. Each band edge is then moved as spin–orbit coupling moves it in r²SCAN."], "caution": "Some of these results are doubtful; see the notes after them.", "structure": {"origin_choice": 2, "cell": {"a": 5.773, "b": 14.454, "c": 25.259}, "sites": [["Cs", "16g", 0.125, 0.125, 0.4461], ["Cu", "8a", 0.125, 0.125, 0.125], ["Nb", "8b", 0.125, 0.125, 0.625], ["Se", "32h", 0.1219, 0.2796, 0.9295]], "relaxed_in": "r²SCAN+rVV10", "starting_structure": "a measured one from the Crystallography Open Database"}, "values": {"band_gap_by_G₀W₀_plus_r²SCAN's_shift_by_spin–orbit_coupling_in_eV": 2.96, "least_direct_gap_by_G₀W₀_plus_r²SCAN's_shift_by_spin–orbit_coupling_in_eV": 3.34, "excess_of_the_least_direct_gap_over_the_band_gap_by_G₀W₀_plus_r²SCAN's_shift_by_spin–orbit_coupling_in_eV": 0.38}, "notes_on_the_results": {"notes": ["Band gap in G₀W₀, with spin–orbit coupling: 2.96 eV, indirect, from a point near k = (0.53, 0.01, 0.86) to Γ. The least direct gap is 3.34 eV, at a point near k = (0.47, 0, 0). Here k is in the reciprocal axes of the conventional cell. Without the coupling the band gap is 2.99 eV. The steps and the error that follow are of that gap.", "In r²SCAN without rVV10, G₀W₀'s two edge states lie 1.89 eV apart. With bare exact exchange in place of r²SCAN's exchange and correlation they would lie 10.4 eV apart, so screening takes back 7.4 eV. The quasiparticles' weights Z are 0.73 at the top and 0.75 at the bottom.", "Convergence: 15 k-points, with the screening and the empty bands cut off at 100 eV, give an unconverged 2.92 eV between the final edge states. Extrapolating the mesh, from 5 and 15 points, changes that by −0.01 eV. The DFT code's own correction for the incomplete basis, taken from two further runs on that finer mesh, one without it and one with it and with the program's own choice of bands and screening cutoff, changes those states' separation by +0.08 eV. An edge lies between the mesh's points, where the correction is interpolated. The numerical error is about ±0.25 eV, mostly from the basis. That error's share from the basis isn't measured for this crystal, but is taken as 40% of the correction, and at least 0.25 eV.", "The compact d levels of Cu converge very slowly with the basis in GW, so where they form a band edge, the gap rests on the DFT code's correction for that basis, and may be off by a few tenths of an eV."], "on_the_method": {"caveats": ["The compact d levels of Cu converge very slowly with the basis in GW, so where they form a band edge, the gap rests on the DFT code's correction for that basis, and may be off by a few tenths of an eV.", "An edge lies between the mesh's points, where the correction is interpolated. The numerical error is about ±0.25 eV, mostly from the basis. That error's share from the basis isn't measured for this crystal, but is taken as 40% of the correction, and at least 0.25 eV."], "uncertainty_of_the_calculation": {"band gap": "0.25 eV"}}}, "run_times": {"this_calculation": ["G₀W₀@r²SCAN quasiparticle energies with their ground state (16 atoms, 5 k-points, 1,310 bands, 100 eV screening cutoff): 60 s on 4 vCPUs (AMD EPYC).", "G₀W₀@r²SCAN quasiparticle energies with their ground state (16 atoms, 15 k-points, 1,310 bands, 100 eV screening cutoff): 51 s on 16 vCPUs (AMD EPYC).", "G₀W₀@r²SCAN quasiparticle energies without the basis correction, with their ground state (16 atoms, 15 k-points, 1,310 bands, 100 eV screening cutoff): 1.7 min on 16 vCPUs (Intel Xeon).", "G₀W₀@r²SCAN quasiparticle energies with the basis correction, with their ground state (16 atoms, 15 k-points, 768 bands, 100 eV screening cutoff): 81 s on 16 vCPUs (Intel Xeon).", "r²SCAN+rVV10 single point with band energies, 2 runs (16 atoms, 20 k-points): 11 s (bands at 4 k-points) and 19 s (bands at 3 k-points) on 4 vCPUs (AMD EPYC).", "r²SCAN single point, 2 runs (16 atoms): 13 s (20 k-points) and 23 s (80 k-points) on 4 vCPUs (AMD EPYC).", "r²SCAN single point with band energies, 3 runs (16 atoms, 20 k-points): from 7 s (bands at 27 k-points) to 17 s (bands at 45 k-points) on 16 vCPUs, summing to 38 s.", "r²SCAN single point with band energies (16 atoms, 20 k-points, bands at 2 k-points): 18 s on 4 vCPUs (AMD EPYC).", "r²SCAN+SOC single point with band energies (16 atoms, 20 k-points, with a search for the band edges over many further k-points): 37 s on 16 vCPUs (Intel Xeon).", "Together these used 92 vCPU-minutes."]}}